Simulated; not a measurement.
{"formula": "Na3Tl3NiBr8", "space_group": "R-3m", "property": "effective masses", "method": {"name": "r²SCAN+U+rVV10 without spin–orbit coupling or phonons, as the bare bands' conductivity masses, averaged over each edge's carriers at 300 K", "program": "The DFT code and BoltzTraP2 26.3.1"}, "notes": ["A carrier's mass is the harmonic mean over directions.", "The distance to the next band is the least at one k-point, among the states within 0.1 eV of the edge.", "The masses are averaged over magnetic domains.", "Spin–orbit coupling on its heavy atoms can change the masses markedly.", "The moments are held in their order, which a real crystal may have lost at 300 K. Another order, even of nearly the same energy, can halve or double a heavy mass.", "These masses can depend strongly on the U, and with the same U two codes differed by a quarter in one of our tests. Real carriers in such a crystal may hop as small polarons, which are left out.", "The remaining notes are on the crystal's structure and ground state.", "In our tests on five chlorides and bromides, the gap in r²SCAN with a U was up to 1.5 eV too narrow.", "r²SCAN+U+rVV10 can choose the wrong magnetic order, or give one to a crystal that really has none."], "caution": "Some of these results are doubtful; see the notes after them.", "values": {"electron_mass_mₑ": 5.1, "electron_masses_by_direction_mₑ": {"in the ab plane": 5.2, "along c": 4.9}, "electron_density_of_states_mass_mₑ": 4.5, "effective_density_of_conduction_states_at_300_K_per_cm3": 2.4e+20, "distance_to_the_next_conduction_band_of_its_spin_eV": 0.0, "hole_mass_mₑ": 0.78, "hole_masses_by_direction_mₑ": {"in the ab plane": 2.0, "along c": 0.35}, "hole_density_of_states_mass_mₑ": 1.1, "effective_density_of_valence_states_at_300_K_per_cm3": 2.9e+19, "distance_to_the_next_valence_band_of_its_spin_eV": 0.28}, "structure": {"cell": {"a": 8.373, "c": 23.021}, "sites": [["Na", "9d", 0.5, 0, 0.5], ["Tl", "9e", 0.5, 0, 0], ["Ni", "3b", 0, 0, 0.5], ["Br", "6c", 0, 0, 0.2377], ["Br", "18h", 0.1486, 0.8514, 0.5643]], "relaxed_in": "r²SCAN+U+rVV10 (U = 2.4 eV on Ni)", "starting_structure": "a calculated one from the Alexandria database"}, "ground_state": {"method": "r²SCAN+U+rVV10", "program": "dft", "energy_above_hull_meV_per_atom": 53, "magnetic_order": "antiferromagnetic"}, "notes_on_the_results": {"notes": ["The magnetic cell is twice as large as the crystal's primitive cell. That folds the bands, so the next band can be the same one, brought from another wavevector.", "The remaining notes are on the crystal's structure and ground state.", "The spins lie 8.4 Å or more apart and hardly couple, so they would be paramagnetic at all but the lowest temperatures."], "on_the_method": {"known_error": "We have no test on magnets or on bands as narrow as its electrons', whose masses depend strongly on the functional and the U, and whose real carriers often hop as small polarons."}}, "run_times": {"this_property": ["r²SCAN+U+rVV10 single point with band energies, 6 runs (30 atoms, 54 k-points, spin-polarised): from 66 s (bands at 22 k-points) to 7.4 min (bands at 320 k-points) on 16 vCPUs (Intel Xeon), summing to 26 min.", "BoltzTraP2, band interpolation and Boltzmann transport (30 atoms, 12 bands, 665 irreducible k-points): 14 s on 4 vCPUs (AMD EPYC).", "Together these used 7.0 vCPU-hours."]}}